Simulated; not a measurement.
{"formula": "Nb3Ge", "space_group": "Pm-3n", "property": "sound speeds, the Debye temperature, and rough estimates of the thermal conductivity", "method": {"name": "Christoffel's equation for sound, starting from the crystal as relaxed in optB88-vdW", "program": "VASP 6.6.1", "run_in": "optB88-vdW", "by_quantity": ["Debye temperature, longitudinal speed of sound, transverse speed of sound: optB88-vdW, from the elastic constants"], "in_general": "The elastic constants, from strained cells in the ground state's own method, give the speeds and the Debye temperature. Cahill's model gives the conductivity of a glass, and Slack's formula a rough one for the crystal, with no scattering calculated and the anharmonicity guessed from Poisson's ratio. In our test on 51 measured crystals, with r²SCAN's elastic constants, Slack's was typically off by a factor of 2.6, either way. The ground state's own program gives the stresses. Our own scripts fit the elastic constants to them, and apply the published formulas."}, "structure": {"cell": {"a": 5.157}, "sites": [["Nb", "6c", 0.25, 0, 0.5], ["Ge", "2a", 0, 0, 0]], "relaxed_in": "optB88-vdW", "starting_structure": "a calculated one from the Materials Project"}, "values": {"longitudinal_sound_speed_of_a_polycrystal_in_km/s": 5.43, "shear_sound_speed_of_a_polycrystal_in_km/s": 2.56, "Debye_mean_of_the_sound_speeds_in_km/s": 2.88, "highest_sound_speed_in_any_direction_in_km/s": 5.5, "lowest_sound_speed_in_any_direction_in_km/s": 2.49, "acoustic_impedance_of_a_polycrystal_in_MRayl": 46.2, "Debye_temperature_from_the_elastic_constants_in_K": 332, "least_lattice_thermal_conductivity_at_300_K_by_Cahill's_model_in_W/(m_K)": 0.79, "lattice_thermal_conductivity_at_300_K_by_Slack's_formula_in_W/(m_K)": null}, "notes_on_the_results": {"notes": ["Sound, from the elastic constants by VASP's optB88-vdW: in a polycrystal 5.43 km/s lengthwise and 2.56 in shear, from a bulk modulus of 177 GPa, a shear modulus of 55.6 GPa and a density of 8.51 g/cm³. Its acoustic impedance is 46.2 MRayl.", "The three waves' speeds in km/s are 5.50, 2.49 and 2.49 along a. Over all directions they range from 2.49 to 5.50.", "Debye temperature: 332 K, from a mean speed of 2.88 km/s, which is over the single crystal's directions and weights the slowest waves most.", "Cahill's model gives 0.79 W/(m K) at 300 K for the conductivity that its lattice would have as a glass, which is roughly the least that it could have.", "In optB88-vdW it is a metal, whose electrons carry and scatter heat, so Slack's estimate is left out."]}, "run_times": {"this_calculation": ["The learned potential PET-OMat, finite-difference Hessian to precondition DFT's relaxation, 2 runs (8 atoms): 9 s each on 4 vCPUs (AMD EPYC).", "VASP, optB88-vdW relaxation in a fixed cell for the elastic constants, 2 runs (8 atoms, 13×13×13 k-mesh): 39 min (7 steps) and 56 min (8 steps) on 16 vCPUs (AMD EPYC).", "Together these used 26 vCPU-hours."]}}